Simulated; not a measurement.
{"material": "amorphous Mg₁O₀.₈₆N₀.₁ on monolayer WS₂", "family": "amorphous insulators on monolayer channels", "design": {"channel": "WS2", "host": "Mg", "guest": null, "share": 0.2, "nitrogen": 0.1}, "what": "band alignment of amorphous Mg₁O₀.₈₆N₀.₁ and monolayer WS₂, as the mean of 16 stacks", "method": "A stack is periodic, with one perfect trigonal prismatic sheet of 12 formula units between the two faces of a film of the insulator. The film was melted and quenched alone by the learned potential PET-MAD, with every mass set to 25 u, and four hydrogens on each face, which extra anions balance (two H₂O in an oxide). Restraints kept it within 21 Å, the anions apart, and each hydrogen on an anion near its face. That potential, with D3's dispersion, laid the sheet on the film and set the stack's height. Then r²SCAN+rVV10 relaxed its atoms for up to about eight steps at Γ, and r²SCAN at one other k-point lined up the sheet and the film's middle by the potentials at their atoms. The insulator's edges are medians over 6 cells of the glass alone, which PET-MAD quenched and r²SCAN relaxed. They are from PBE0 with 1/ε∞ of exact exchange, in one snapshot of PET-MAD's zero-point and 300 K vibrations. The sheet is cut from the 2H crystal, as r²SCAN+rVV10 relaxes that. Its edges are the free sheet's in HSE06, each moved as spin–orbit coupling moves r²SCAN's. The code is our DFT code, but for the crystal, the spin–orbit shifts and the glass's ε∞, which are VASP's. The optical permittivity is from r²SCAN in VASP.", "check_against_measurements": {"summary": "This method failed its check, against 20 barriers for holes by photoemission on MoS₂ and WS₂ of one or more layers. A change of insulator was 1.31 eV off (root mean square), where 0.5 was allowed and predicting no change gives 1.28. The values were 1.0 eV off, and the worst, one each of TiO₂ and ZnO, 2.5 eV. Three changes of channel on silica were 0.95 eV off, against 0.57. Six conduction edges by internal photoemission were from 0.4 eV too low to 1.4 eV too high. These figures are from before hydrogen was tethered to the anions in the melt. The channel's gap, which the barrier for electrons subtracts, is unchecked, as are the density, the permittivity and the bonds.", "properties": {}}, "caveats": ["The barriers rest on the dipoles of the film's faces, which the potential and the assumed amount of hydrogen set, and the standard errors leave that out. The potential feels no long-range field, and nothing keeps a film unpolarised. So a stack's barriers are for the film's middle, between faces whose own can differ by 2 eV. An insulator that is grown on a sheet may meet it quite differently, and its screening of the sheet's gap isn't included.", "A stack has a gap if r²SCAN gives it over 0.3 eV at its one k-point. The others are averaged in, and the mean is unsound if they are the majority.", "By our own rule, a cell is partly crystallised if its cations' strongest Bragg peak is over half a perfect crystal's. Glassy ones have 0.15 to 0.4 of it, and some lie between.", "The hybrid's gaps of these glasses can miss those of real films by about 2 eV either way. Silica's is 9.9 eV against a measured 8.9 (Afanas'ev and Stesmans, 2000).", "The quick quench leaves defects in some films, such as molecules of water, or silicon with under four anions."], "percent_of_stacks_with_a_gap": 56.25, "channel_gap_ev": 2.09, "values": {"electron_barrier_ev": 2.098, "hole_barrier_ev": -0.003, "insulator_gap_ev": 4.185, "density_g_cm3": 2.93, "optical_permittivity": 3.139}, "standard_errors_of_sampling": {"electron_barrier_ev": 0.091, "hole_barrier_ev": 0.156, "insulator_gap_ev": 0.167, "density_g_cm3": 0.087, "optical_permittivity": 0.026}, "standard_deviation_between_stacks_ev": 0.252, "with_the_glass_edges_from": {"r2scan": {"electron_barrier_ev": 1.572, "hole_barrier_ev": -1.284}, "hse06": {"electron_barrier_ev": 1.677, "hole_barrier_ev": -0.618}, "dielectric_dependent_pbe0_at_rest": {"electron_barrier_ev": 2.186, "hole_barrier_ev": 0.177}}, "partly_crystallised_but_counted_with_the_rest": {"stacks": "2 of 16", "cells_of_the_glass": "1 of 6"}, "estimate_for_four_sheets": {"how": "No such stack was calculated. Four free sheets' edges are placed by the potentials at their outermost sheet's atoms, in the monolayer's line-up. They are from a 6×6 k-mesh, which can widen the gap by about 0.1 eV.", "electron_barrier_ev": 2.133, "hole_barrier_ev": 0.378, "channel_gap_ev": 1.674}, "definitions": "The barrier for holes is the channel's valence edge less the insulator's, and that for electrons is the insulator's conduction edge less the channel's. By our own rule, the glass's valence edge passes over one filled level for every 20 anions, which in oxides usually puts it 0.2 to 0.7 eV under the highest, and with nitrogen can put it further. Its conduction edge passes over up to as many empty levels that are spread over fewer than ten atoms.", "run_times": ["r²SCAN and HSE06 on the channel in our DFT code, 2 runs (3 to 12 atoms): 22 to 28 s each on 16 vCPUs (AMD EPYC, Intel Xeon).", "melt, quench and vibrations of the glass with PET-MAD, 6 runs (133 atoms): 2,557 to 3,021 s each on 4 vCPUs (AMD EPYC).", "r²SCAN relaxation of the glass in our DFT code, 6 runs (133 atoms): 213 to 528 s each on 16 vCPUs (AMD EPYC).", "levels of the glass in our DFT code, once with HSE06 and twice with dielectric-dependent PBE0, 6 runs (133 atoms): 305 to 602 s each on 16 vCPUs (AMD EPYC).", "melt and quench of the film with PET-MAD, 16 runs (160 atoms): 2,472 to 3,070 s each on 4 vCPUs (AMD EPYC).", "relaxation of the sheet on the film with PET-MAD and D3, 16 runs (196 atoms): 416 to 879 s each on 4 vCPUs (AMD EPYC).", "r²SCAN+rVV10 relaxation of the stack in our DFT code, 16 runs (196 atoms): 78 to 167 s each on 16 vCPUs (AMD EPYC, Intel Xeon)."]}